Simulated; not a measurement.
{"formula": "Mg4B6O13", "space_group": "I-43m", "property": "relaxed structure and formation energy", "method": {"name": "r²SCAN", "program": "dft", "known_error": "On oxides and halides in our tests, it missed measured formation enthalpies by 0.07 eV per atom and volumes by 1% on average. Its competing phases and elements may have used any of our builds. Put on one zero, their energies agreed within 0.13 meV per atom in nine of ten, but about one magnetic run in fifty ended in another state."}, "notes": ["A learned potential took the relaxation's first steps, and DFT finished it. No distortion of lower symmetry was looked for, except any that an order of spins or orbitals brings, so the crystal may be unstable against one.", "The hull is built from a list of measured and predicted phases of these elements, in the same method. Most of those were relaxed by a learned potential and then loosely by DFT, which in a few left the potential's cell as it was.", "A label such as O1 counts that element's sites, in the structure's order.", "The formation energy is relative to hcp Mg, α-rhombohedral B and O₂ molecules.", "Our list of phases has no other structure of this formula, so none was compared.", "The gap in r²SCAN is typically 20 to 30% too narrow, by our tests."], "structure": {"cell": {"a": 7.48}, "sites": [["Mg", "8c", 0.1552, 0.1552, 0.1552], ["B", "12d", 0.25, 0.5, 0], ["O", "2a", 0, 0, 0], ["O", "24g", 0.1408, 0.1408, 0.4164]], "relaxed_in": "r²SCAN", "before_relaxation": {"source": "a guess, made by putting other elements into another crystal's structure, and relaxing or resizing it with learned potentials", "space_group": "I-43m", "cell": {"a": 7.483}, "sites": [["Mg", "8c", 0.156, 0.156, 0.156], ["B", "12d", 0.25, 0.5, 0], ["O", "2a", 0, 0, 0], ["O", "24g", 0.1407, 0.1407, 0.417]]}}, "values": {"formation_energy_eV_per_atom": -2.776, "energy_above_hull_meV_per_atom": 19, "cohesive_energy_eV_per_atom": 6.29, "band_gap_eV": 5.57, "gap_is_direct": false, "least_direct_gap_eV": 5.79, "density_g_per_cm3": 2.94, "volume_Å3_per_atom": 9.1, "magnetic_order": "none", "dimensions_of_bonding": 3, "is_polar": false, "nearest_neighbours_Å": {"B–O": 1.47, "Mg–O": 1.96}, "neighbours": {"Mg": "4 O (3 at 1.96 and 1 at 2.01 Å) [MgO₄, with angles of 96 and 121°]", "B": "4 O at 1.47 Å", "O1": "4 Mg at 2.01 Å", "O2": "2 B at 1.47 Å (128° apart) and 1 Mg at 1.96 Å"}, "shortest_distances_of_other_pairs_Å": {"Mg–Mg": 3.28}, "lowest_mixture_of_other_formulas": [{"formula": "Mg2B2O5", "space_group": "P2_1/c", "share_of_atoms": 0.652, "formation_energy_eV_per_atom": -2.85, "structure_is_from": "the Materials Project"}, {"formula": "MgB4O7", "space_group": "Pbca", "share_of_atoms": 0.348, "formation_energy_eV_per_atom": -2.694, "structure_is_from": "the Materials Project"}], "energy_above_that_mixture_meV_per_atom": 19}, "notes_on_the_results": {"notes": ["Through its 4 O, Mg shares corners with 3 Mg (Mg–O–Mg 109°) and 6 B. Through its 4 O, B shares corners with 4 Mg and 4 B (B–O–B 128°).", "The relaxed crystal is itself among the listed phases, one built by analogy with a form of Zn₄B₆O₁₃.", "No moments survive from a start with parallel spins.", "The band gap is indirect, from N to Γ. The least direct gap lies at Γ."]}, "run_times": {"relaxation_and_ground_state": ["The learned potential PET-MAD, first guess at the structure, which DFT may not use (23 atoms): 8 s on 4 vCPUs (AMD EPYC).", "r²SCAN single point, 2 runs (23 atoms): 11 s (6×6×6 k-mesh) and 15 s (4×4×4 k-mesh, spin-polarised) on 4 vCPUs (AMD EPYC).", "r²SCAN relaxation (23 atoms, 4×4×4 k-mesh, 6 steps): 14 s on 4 vCPUs (AMD EPYC).", "r²SCAN single point with band energies, 2 runs (23 atoms, 4×4×4 k-mesh): 12 s (bands at 19 k-points) and 16 s (bands at 32 k-points) on 4 vCPUs (AMD EPYC).", "Together these used 5.1 vCPU-minutes."]}}